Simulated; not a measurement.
{"formula": "C30H20Cd3N14S12", "space_group": "P-1", "property": "point defect", "of": {"defect": "H vacancy", "site": ["H", "2i", 0.0288, 0.9197, 0.1804]}, "method": {"name": "r²SCAN+rVV10 supercell at one k-point, searched from several starting structures in PBEsol, corrected for its size, and set against HSE06's band edges", "program": "VASP 6.6.1, with our DFT code for the band edges and the permittivity, and pydefect 0.10.1 for the correction"}, "notes": ["Only the nearest neighbours are listed, so longer bonds may be left out.", "The remaining notes are on the crystal's structure and ground state.", "The gap in r²SCAN+rVV10 is typically 20 to 30% too narrow, by our tests."], "caution": "Some of these results are doubtful; see the notes after them.", "structure": {"cell": {"a": 5.705, "b": 10.752, "c": 17.448, "alpha": 88.85, "beta": 86.14, "gamma": 89.02}, "sites": [["Cd", "1a", 0, 0, 0], ["Cd", "2i", 0.1105, 0.6493, 0.425], ["C", "2i", 0.0392, 0.1147, 0.3611], ["C", "2i", 0.038, 0.9784, 0.2297], ["C", "2i", 0.1286, 0.9737, 0.6477], ["C", "2i", 0.2075, 0.1369, 0.3007], ["C", "2i", 0.2096, 0.0661, 0.2346], ["C", "2i", 0.2352, 0.7266, 0.946], ["C", "2i", 0.2316, 0.3483, 0.1819], ["C", "2i", 0.2353, 0.4353, 0.123], ["C", "2i", 0.3728, 0.5118, 0.587], ["C", "2i", 0.3527, 0.7447, 0.2672], ["C", "2i", 0.404, 0.2023, 0.5362], ["C", "2i", 0.4135, 0.5621, 0.7773], ["C", "2i", 0.422, 0.4765, 0.8366], ["C", "2i", 0.4097, 0.3488, 0.2332], ["C", "2i", 0.4893, 0.8814, 0.0671], ["N", "2i", 0.1261, 0.0382, 0.7126], ["N", "2i", 0.2146, 0.2449, 0.5319], ["N", "2i", 0.2482, 0.6388, 0.9866], ["N", "2i", 0.3059, 0.9327, 0.0729], ["N", "2i", 0.4039, 0.5207, 0.1156], ["N", "2i", 0.4412, 0.5339, 0.4103], ["N", "2i", 0.4688, 0.2029, 0.7374], ["H", "2i", 0.0288, 0.9197, 0.1804], ["H", "2i", 0.0355, 0.1667, 0.4136], ["H", "2i", 0.0913, 0.2817, 0.1862], ["H", "2i", 0.1055, 0.4398, 0.0804], ["H", "2i", 0.2568, 0.1053, 0.7198], ["H", "2i", 0.2685, 0.993, 0.6043], ["H", "2i", 0.2712, 0.5591, 0.7393], ["H", "2i", 0.2945, 0.4037, 0.8472], ["H", "2i", 0.3395, 0.0781, 0.1869], ["H", "2i", 0.3925, 0.5821, 0.0691], ["S", "2i", 0.1104, 0.5759, 0.5861], ["S", "2i", 0.0989, 0.674, 0.274], ["S", "2i", 0.2131, 0.8483, 0.8889], ["S", "2i", 0.257, 0.1919, 0.9408], ["S", "2i", 0.3358, 0.8608, 0.4583], ["S", "2i", 0.4212, 0.2501, 0.3137]], "relaxed_in": "r²SCAN+rVV10", "starting_structure": "a measured one from the Crystallography Open Database"}, "values": {"stable_charges": null, "transition_levels": null, "formation_energy_with_fermi_level_at_valence_band_top_eV": null, "formation_energy_with_fermi_level_in_mid_gap_eV": null}, "ground_state": {"method": "r²SCAN+rVV10", "program": "our DFT code", "energy_above_hull_meV_per_atom": 249, "magnetic_order": "none"}, "notes_on_the_results": {"notes": ["Charges from +3 to −1 were calculated, in a supercell of 158 atoms whose images lie 11.4 Å apart. There, at one mean-value k-point, away from Γ, VASP relaxed eleven defect structures with PBEsol, and then, with r²SCAN+rVV10, the best at each charge that the defect held. A relaxation stops, often at its first step in the second functional, once it is predicted to gain under 4 meV more in the first or 8 meV in the second, and that gain is counted. One that runs out of steps may have up to 50 meV left. The size correction (after Kumagai and Oba) uses a static permittivity of 4.2 to 6.8 by axis. Of three sites it is on the one that is lowest at a charge of +1, by 0.51 and 2.08 eV in PBEsol. Its other charges were started only there, and on another site its levels may differ. Of the ten sites that H has, only three were calculated.", "The band edges are HSE06's, by our DFT code, 2.9 eV apart. Aligned by the mean electrostatic potential, HSE06's valence-band top lies 0.38 eV below r²SCAN+rVV10's, and its conduction-band bottom 0.37 eV above r²SCAN+rVV10's, whose gap is 2.16 eV with the supercell's settings. Unless it is said below, a deep level stays put while those edges move, so its depth changes by that edge's shift.", "The defect's levels aren't settled, since at a charge of 0 and −1 a run didn't finish or didn't settle.", "The study goes on without counting those runs of the defect, so none of the numbers below is settled. As the Fermi level rises through the gap, the defect's charge goes from +1 to −1. (+1/−1) lies 1.95 eV above the valence-band top and 0.96 eV below the conduction-band bottom. It takes more than one electron at once, but there the charge 0 lies 0.05 eV higher, so near that a negative U isn't shown. A missing state could only deepen the donor level.", "At a charge of +1, one S atom nearby moves 1.5 Å towards the site, and then has 2 C at 1.67 to 1.78 Å. At a charge of −1, its nearest C (at first 1.08 Å away) moves about 0.1 Å inwards.", "Formation energy, not settled: 1.77 eV with the Fermi level in mid-gap (0.32 eV at the valence-band top and 1.31 eV at the conduction-band bottom), with a chemical potential, counted from the element at 0 K, of −0.56 eV for H, in equilibrium with elemental C, elemental S, solid C₃H₆N₆ and solid (NH₄)₂S₅ from the Materials Project. By these energies the crystal can't form from H₂ and N₂ at 1000 K and 1 bar (−0.71 eV for H and −1.03 eV for N), so, of the growths that its competing phases allow, the one that needs the least of those gases is taken, whether or not it is the best. These energies put the crystal 247 meV per atom above its competing phases of other formulas, so it is taken as level with them, which narrows the chemical potentials' range or fixes them.", "At a charge of −1 the defect can capture a hole from the valence-band top, which frees 1.89 eV. Its luminescence isn't settled, since its levels aren't, so these numbers are only for information. The atoms then move, by 13.0 amu^½ Å in mass-weighted distance, and give 0.83 eV to phonons, so the emission peaks at 1.06 eV. Of that relaxation, 0.17 eV is the correction for the cell's size, mostly for the ions' polarisation beyond it. The motion and its forces are only those within the cell. By the forces that set off that motion, the phonons' mean energy is 113 meV, and so the Huang–Rhys factor is 7.4. That makes the band 0.72 eV wide at half its height in the cold, and 0.73 eV at 300 K. The two states' parabolas cross 0.34 eV up, which is the classical barrier to capture without light. Any error in HSE06's gap passes into these energies. This capture is at the level (0/−1), 1.89 eV above the valence-band top and 1.01 eV below the conduction-band bottom. That isn't among the levels above, since the state at a charge of 0 misses being stable by 0.05 eV where it comes nearest. In that state, with one unpaired electron and 70% of the atoms' spin on three C and one N, one S atom nearby moves 1.5 Å towards the site, and then has 2 C at 1.67 to 1.77 Å.", "At a charge of 0 and −1 at least one starting structure didn't settle, or rearranged the whole cell, and is left out."], "on_the_method": {"known_error": "This sort of defect wasn't checked systematically, but donors' levels deeper than 0.1 eV were 0.4 eV from measured ones on average, and anion vacancies' 0.6 eV; formation energies were 0.5 eV off for Schottky and Frenkel pairs, nearly all in halides, and a like calculation of neutral oxygen vacancies was 0.8 eV off."}}, "run_times": {"this_property": ["Our DFT code, r²SCAN single point, 2 runs (79 atoms): 14 s (12 k-points) and 28 s (42 k-points) on 16 vCPUs (AMD EPYC).", "Our DFT code, r²SCAN single point with band energies, 3 runs (79 atoms): from 16 s (20 k-points, bands at 4 k-points) to 40 s (12 k-points, bands at 30 k-points) on 16 vCPUs (AMD EPYC), summing to 85 s.", "Our DFT code, HSE06 single point with band energies (79 atoms, 6 k-points, bands at 3 k-points): 5.5 min on 32 vCPUs (AMD EPYC).", "Our DFT code, r²SCAN DFPT Γ-point phonons, permittivity and Born charges with their ground state (79 atoms, 16 k-points, further k-points of its own for the field's response): 9.2 min on 16 vCPUs (AMD EPYC).", "pydefect, finite-size charge corrections, 10 runs: 2 to 4 s each on 4 vCPUs (AMD EPYC), summing to 30 s.", "Its runs, timed or not, include those on the perfect crystal, and any on an element, but not those behind its hull of competing phases."]}}